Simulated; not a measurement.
{"property": "XPS core-level shifts at a defect", "host": "orthorhombic Si₂N₂O", "formula": "Si2N2O", "space_group": "Cmc2_1", "defect": "a vacancy of O next to an interstitial H", "symbol": "v_O–H_i(-1)", "charge": -1, "series": ["Core-level shifts of the host's atoms around an interstitial guest next to a vacancy of O in orthorhombic Si₂N₂O"], "method": "Every value is calculated by DFT, and not measured, in the plane-wave PAW program VASP 6.6.1. The cell has 160 sites, on a lattice from r²SCAN in our DFT code, with one mean-value k-point, a cutoff of 410 eV and the PAW files H, N, O and Si_GW. The start is the lowest state of this charge in an earlier search of many sites, shapes and spins, in r²SCAN and HSE06. Its relaxation is in the meta-GGA r²SCAN, as a closed shell. That state's bonds, charges and core levels are used to choose at most three atoms, within 5.5 Å of the defect. On that structure, r²SCAN, the screened hybrid HSE06 and the GGA PBEsol give each one's binding energy as the difference of two total energies (ΔSCF), without and with a whole core hole. Its electron leaves the cell, the valence electrons relax, and the atoms and the other core electrons are held. The hole has no spin, and there is no spin–orbit coupling. Such an energy holds a constant of the PAW file, so only its shift is given, from a reference in the same supercell. Our own code aligns each cell with the perfect one by its far atoms' core levels, and takes out the potential of a charged defect's images, as Kumagai and Oba's point charges (Phys. Rev. B 89, 195205) in the crystal's calculated static permittivity. Bader charges are from critic2, with the smooth valence density summed in the whole density's basins, so they can differ from all-electron ones. The warm-ups start from neutral atoms' density, which in a charged cell draws a harmless warning from VASP's mixer (BRMIX).", "definitions": "A positive shift is to a higher binding energy. It's that between two peaks of one sample, with one Fermi level, in the limit of few defects. A defect that moves the Fermi level also moves all the peaks together, which isn't counted. A charged defect's own potential is counted, with no screening by free carriers or by a nearby defect of the other sign. The initial-state part is from the Kohn–Sham core level in the ground state, and the screening part is the rest, which is negative where the electrons screen the hole better than at the reference. The final state is the one that an SCF with a closed shell reached, and there are no satellites, widths or intensities. Few atoms lie beside a dilute defect, so a shift doesn't show that its peak could be seen. A small v is a vacancy.", "lab_check": "This method missed its lab check, whose mark was a mean miss of 25%. On 36 shifts of a host's atom with one or two known bonds changed, r²SCAN's mean miss was 0.63 eV, or 56% of the measured shifts' mean size (59% in HSE06 and 52% in PBEsol). Of the 34 that were measured at 0.3 eV or more, it gave 33 the right sign and 1 almost no shift, but it gave the smaller shift of Si–H in silicon the wrong sign. All are lines of O, C, Si, Ge or As, so no metal's line was checked, and none was measured at a lone defect in a bulk crystal. They are of the same bond at a surface, at an interface or in a film, where its strain, screening and charge differ. Our shift was too large in 13 of the 14 where our defect was charged (mostly O–H), and too small in 15 of the 22 where it was neutral. On 6 shifts between two forms of a guest, mostly in heavily doped or implanted samples, r²SCAN's mean miss was 2.55 eV (89%), with every sign right. Most of that miss is from two shifts in SiO₂ between forms of opposite charge, which it made about 2.5 times too large.", "known_error": "In our tests in r²SCAN, a cell about twice as large moved 35 shifts at 16 charged defects by a mean 0.02 eV (1.5% of their mean size) and at most 0.08, and 12 shifts at 6 neutral ones by a mean 0.04 eV (6%) and at most 0.15, at a deep defect in silicon. A cutoff of 600 eV with harder PAW files for the light elements moved 20 shifts by a mean 0.01 eV (0.7%). Like atoms' core levels in the perfect cells differ by up to 0.04 eV, and mostly by under 0.01, so a shift of under 0.1 eV means little. Searching 61 defects again, with three times the random moves, found a lower state at 7 of their 183 stable charges (4%).", "notes": ["H has no core level.", "In our tests on a few gas molecules, the frozen core of this PAW file for Si made Si 2p shifts about 10% larger than all-electron ΔSCF's in PySCF with bonds to F or Cl, and about 20% with bonds to O."], "lines": [{"line": "Si 2p", "atom": "Si2", "which": "the Si whose bonds the defect changes most, or one of several such, which is on or near a site of its own, 1.2 Å from the nearest part of the defect", "neighbours_in_r²SCAN": "1 H at 1.55 Å, 3 N at 1.79 to 2.02 Å and 1 Si at 2.45 Å", "Bader_charge_in_r²SCAN_e": 2.48, "against": "the line of Si in the perfect crystal", "shift_eV": {"r²SCAN": -1.93, "HSE06": -1.88, "PBEsol": -1.82}, "agreement_between_methods": "The three methods agree on the sign. They span 0.11 eV, or 6% of their mean size.", "parts_in_r²SCAN_eV": {"initial_state": -1.3, "screening": -0.63}, "alignment_and_images_included_in_r²SCAN_eV": -0.54, "reference_sites_in_r²SCAN": [{"neighbours": "1 O at 1.63 Å and 3 N at 1.72 to 1.73 Å", "Bader_charge_e": 3.13}]}, {"line": "N 1s", "atom": "N8", "which": "of the N at and around the defect, the one with the largest initial-state shift, which is on or near a site of its own, 2.6 Å from the nearest part of the defect", "neighbours_in_r²SCAN": "3 Si at 1.69 to 2.02 Å", "Bader_charge_in_r²SCAN_e": -2.26, "against": "the line of N in the perfect crystal", "shift_eV": {"r²SCAN": -1.65, "HSE06": -1.66, "PBEsol": -1.58}, "agreement_between_methods": "The three methods agree on the sign. They span 0.08 eV, or 5% of their mean size.", "parts_in_r²SCAN_eV": {"initial_state": -1.27, "screening": -0.38}, "alignment_and_images_included_in_r²SCAN_eV": -0.52, "reference_sites_in_r²SCAN": [{"neighbours": "3 Si at 1.72 to 1.73 Å", "Bader_charge_e": -2.31}]}, {"line": "O 1s", "atom": "O17", "which": "of the O at and around the defect, the one with the largest initial-state shift, which is on or near a site of its own, 3.4 Å from the nearest part of the defect", "neighbours_in_r²SCAN": "2 Si at 1.62 to 1.64 Å", "Bader_charge_in_r²SCAN_e": -1.65, "against": "the line of O in the perfect crystal", "shift_eV": {"r²SCAN": -0.73, "HSE06": -0.73, "PBEsol": -0.72}, "agreement_between_methods": "The three methods agree on the sign. They span 0.01 eV, or 1% of their mean size.", "parts_in_r²SCAN_eV": {"initial_state": -0.69, "screening": -0.04}, "alignment_and_images_included_in_r²SCAN_eV": -0.5, "reference_sites_in_r²SCAN": [{"neighbours": "2 Si at 1.63 Å", "Bader_charge_e": -1.64}]}], "structure_in_r²SCAN": {"shape": "One H lies between the sites, with 1 Si at 1.55 Å. A 2-fold site of O is empty, 1.59 Å from the H. Of the host's other atoms, these have drawn together: Si–Si from 3.14 to 2.45 Å.", "largest_force_eV_per_Å": 0.03, "triplet_above_the_closed_shell_at_this_structure_and_k_point_eV": 3.36, "nearest_and_most_shifted_atoms": {"columns": "atom, x, y and z (Å from the defect's middle), Bader charge (e), and initial-state shift (eV; N 1s, O 1s and Si 2p) from its own site in the perfect crystal, or for one of the defect's own atoms from its reference", "rows": ["H1 -0.239 0.623 -0.433 -0.69 –", "Si2 -0.890 -0.690 0.072 +2.48 -1.30", "Si3 1.535 -1.015 0.206 +2.06 -1.01", "N4 -2.127 0.283 0.958 -2.29 -0.99", "N5 -1.596 -1.082 -1.529 -2.29 -0.96", "N6 2.526 0.273 0.942 -2.30 -0.49", "N7 -2.308 1.667 -1.514 -2.31 -0.64", "N8 -1.593 -2.400 0.894 -2.26 -1.27", "O9 0.219 2.619 -2.037 -1.64 -0.58", "Si10 -2.583 1.753 0.189 +3.12 -0.67", "N11 2.090 -1.104 -1.476 -2.30 -0.53", "N12 2.173 -2.485 0.954 -2.31 -0.71", "Si13 -2.596 0.119 -2.236 +3.12 -0.62", "Si14 -1.363 2.896 -2.251 +3.13 -0.54", "N15 -1.718 3.051 0.935 -2.31 -0.56", "Si16 -1.311 -2.585 2.555 +3.11 -0.91", "O17 0.247 -2.936 2.906 -1.65 -0.69", "Si18 -1.316 -2.604 -2.245 +3.12 -0.80", "Si19 -2.563 -3.611 0.191 +3.11 -0.78"]}, "primitive_cell_Å": ["0.0000 0.0000 4.8559", "4.4423 2.7505 0.0000", "-4.4423 2.7505 0.0000"], "supercell_matrix": [[-2, 2, 1], [-2, -2, -1], [0, -2, 1]], "nearest_image_Å": 13.5}, "run_times": ["r²SCAN relaxation in VASP, with core levels and a triplet's single point (160 atoms): 637 s on 16 vCPUs (AMD EPYC).", "r²SCAN relaxation of the perfect cell in VASP, with core levels (160 atoms): 292 s on 16 vCPUs (AMD EPYC).", "r²SCAN single point in VASP, and its Bader charges in critic2, 2 runs (160 atoms): 281 to 393 s each on 16 vCPUs (AMD EPYC).", "r²SCAN single points without a core hole and with each, in VASP, from a semilocal warm-up, 4 runs (160 atoms): 330 to 745 s each on 16 vCPUs (AMD EPYC).", "HSE06 single point without a core hole, in VASP, from a semilocal warm-up, 2 runs (160 atoms): 543 to 838 s each on 16 vCPUs (AMD EPYC, Intel Xeon).", "HSE06 single point with a core hole, in VASP, from a semilocal warm-up, 6 runs (160 atoms): 564 to 1,000 s each on 16 vCPUs (AMD EPYC, Intel Xeon).", "PBEsol single points without a core hole and with each, in VASP, from a semilocal warm-up, 4 runs (160 atoms): 149 to 286 s each on 16 vCPUs (AMD EPYC).", "PBEsol single point without a core hole, in VASP, from a semilocal warm-up (160 atoms): 70 s on 16 vCPUs (AMD EPYC)."]}